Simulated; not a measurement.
{"formula": "C20H12FeN8Pd", "space_group": "P-1", "property": "Mössbauer parameters", "of": {"nucleus": "57Fe"}, "method": {"name": "r²SCAN+rVV10", "program": "dft", "known_error": "In our tests its isomer shifts missed 37 measured ones by 0.07 mm/s on average, and its splittings were typically a quarter off, but far more in FeSi, FeP and FeSe and where d orbitals are nearly degenerate."}, "notes": ["The parameters are for atoms at rest. Velocities are for the γ ray of 14.41 keV. The splitting has the sign of eQVzz, for the excited level's tabulated quadrupole moment Q of +160 mb (Stone, IAEA, INDC(NDS)-0833, 2021).", "The isomer shift is against α-iron, at room temperature, from the density at the nucleus by a straight line that is fitted to the measured shifts of 37 sites.", "The remaining notes are on the crystal's structure and ground state.", "The gap in r²SCAN+rVV10 is typically 20 to 30% too narrow, by our tests."], "values": {"sites": {"Fe": {"isomer_shift_mm_per_s": 0.24, "quadrupole_splitting_mm_per_s": -0.38, "Vzz_1e21_V_per_m2": -2.3, "asymmetry": 0.18, "Vzz_axis": "at 32° to its shortest bond (to N)"}}}, "structure": {"cell": {"a": 7.04, "b": 7.081, "c": 9.925, "alpha": 72.32, "beta": 74.01, "gamma": 89.84}, "sites": [["Fe", "1a", 0, 0, 0], ["Pd", "1e", 0.5, 0.5, 0], ["C", "2i", 0.0746, 0.6148, 0.7114], ["C", "2i", 0.0611, 0.2381, 0.4896], ["C", "2i", 0.086, 0.3198, 0.3375], ["C", "2i", 0.1284, 0.7802, 0.4085], ["C", "2i", 0.1398, 0.8604, 0.258], ["C", "2i", 0.2171, 0.172, 0.5513], ["C", "2i", 0.2635, 0.6322, 0.6097], ["C", "2i", 0.2926, 0.7155, 0.4601], ["C", "2i", 0.3072, 0.7011, 0.9725], ["C", "2i", 0.3213, 0.3073, 0.9737], ["N", "2i", 0.0172, 0.0917, 0.7893], ["N", "2i", 0.1892, 0.8155, 0.9712], ["N", "2i", 0.1995, 0.1064, 0.6927], ["N", "2i", 0.2049, 0.1936, 0.9716], ["H", "2i", 0.0568, 0.5495, 0.8285], ["H", "2i", 0.232, 0.3323, 0.2598], ["H", "2i", 0.2808, 0.8824, 0.1738], ["H", "2i", 0.3655, 0.1752, 0.4794], ["H", "2i", 0.3865, 0.5778, 0.6524], ["H", "2i", 0.4381, 0.7327, 0.3809]], "relaxed_in": "r²SCAN+rVV10", "starting_structure": "a measured one from the Crystallography Open Database"}, "ground_state": {"method": "r²SCAN+rVV10", "program": "dft", "energy_above_hull_meV_per_atom": 264, "magnetic_order": "none"}, "notes_on_the_results": {"notes": ["By Löwdin's projections, Fe's d orbitals hold 6.59 electrons, and dxy + dx²−y² − (dxz + dyz)/2 − dz² is −0.06, with z along the axis of Vzz. These counts move charge from anions to cations, so they compare only between sites with like neighbours, and to about 0.03 electron. A positive imbalance makes Vzz more positive, but uneven p orbitals, which aren't counted, often outweigh it."]}, "run_times": {"this_property": ["r²SCAN+rVV10 single point with electric field gradients (42 atoms, 120 k-points): 25 s on 16 vCPUs (AMD EPYC).", "r²SCAN+rVV10 single point (42 atoms, 120 k-points): 36 s on 16 vCPUs (AMD EPYC).", "Together these used 16 vCPU-minutes."]}}